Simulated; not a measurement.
{"formula": "HfBe2", "space_group": "P6/mmm", "property": "relaxed structure and formation energy", "method": {"name": "r²SCAN", "program": "dft", "known_error": "On alloys and other crystals with few anions or none in our tests, it missed measured formation enthalpies by 0.05 eV per atom and volumes by 1.5% on average. Its competing phases and elements may have used one too. Put on one zero, their energies agreed within 0.13 meV per atom in nine of ten, but about one magnetic run in fifty ended in another state."}, "notes": ["A learned potential took the relaxation's first steps, and DFT finished it. No distortion of lower symmetry was looked for, except any that an order of spins or orbitals brings, so the crystal may be unstable against one.", "The values with spin–orbit coupling rest on a further run, with no atom moved. All the others leave it out.", "The hull is built from a list of measured and predicted phases of these elements, in the same method. Most of those were relaxed by a learned potential and then loosely by DFT, which in a few left the potential's cell as it was.", "In our tests the cohesive energies of 22 transition metals missed by 0.4 eV per atom on average, and a compound carries its elements' errors in proportion.", "The states at the Fermi level are averaged over about 0.1 eV.", "The formation energy is relative to hcp Hf and hcp Be."], "values": {"formation_energy_eV_per_atom": -0.197, "energy_above_hull_meV_per_atom": 3, "cohesive_energy_eV_per_atom": 4.85, "band_gap_eV": 0.0, "states_at_fermi_level_per_eV_per_atom": 0.49, "unenhanced_sommerfeld_coefficient_mJ_per_K2_per_mol_of_atoms": 1.16, "density_g_per_cm3": 8.33, "volume_Å3_per_atom": 13.06, "magnetic_order": "none", "formation_energy_with_spin_orbit_eV_per_atom": -0.199, "band_gap_with_spin_orbit_eV": 0.0, "states_at_fermi_level_with_spin_orbit_per_eV_per_atom": 0.5, "dimensions_of_bonding": 3, "is_polar": false, "nearest_neighbours_Å": {"Be–Be": 2.18, "Hf–Be": 2.7}, "neighbours": {"Hf": "12 Be at 2.70 Å and 2 Hf at 3.17 Å", "Be": "3 Be at 2.18 Å and 6 Hf at 2.70 Å"}, "lowest_mixture_of_other_formulas": [{"formula": "HfBe5", "space_group": "P6/mmm", "share_of_atoms": 0.8, "formation_energy_eV_per_atom": -0.251, "structure_is_from": "the Materials Project"}, {"formula": "Hf", "share_of_atoms": 0.2}], "energy_above_that_mixture_meV_per_atom": 3}, "measured": ["Measured: density 8.322 g/cm³ (X-ray density)."], "structure": {"cell": {"a": 3.778, "c": 3.17}, "sites": [["Hf", "1a", 0, 0, 0], ["Be", "2d", "1/3", "2/3", 0.5]], "relaxed_in": "r²SCAN", "before_relaxation": {"source": "a calculated one from the Materials Project", "space_group": "P6/mmm", "cell": {"a": 3.78, "c": 3.17}, "sites": [["Hf", "1a", 0, 0, 0], ["Be", "2d", "1/3", "2/3", 0.5]]}}, "notes_on_the_results": {"notes": ["Learned potentials relaxed some other structures of this formula and put them higher, and DFT didn't calculate them. The nearest are in space groups Fd-3m and P6_3/mmc, and are estimated to lie about 90 and 100 meV per atom higher.", "The relaxed crystal is itself among the listed phases, one from the Materials Project, and the Materials Project or the COD lists a sample in its space group.", "No lower state came from starting with parallel or opposed spins."]}, "run_times": {"relaxation_and_ground_state": ["r²SCAN single point, 11 runs: from 4 s (3 atoms, 972 k-points, light settings) to 9 s (6 atoms, 600 k-points, spin-polarised, light settings) on 4 vCPUs (AMD EPYC), summing to 67 s.", "r²SCAN relaxation, 2 runs (3 atoms, 5 steps): 8 s (1,200 k-points) and 17 s (6,300 k-points) on 4 vCPUs (AMD EPYC).", "r²SCAN single point with band energies (3 atoms, 1,452 k-points, bands at 387 k-points): 7 s on 4 vCPUs (AMD EPYC).", "r²SCAN single point with density of states (3 atoms, 4,050 k-points): 9 s on 4 vCPUs (AMD EPYC).", "r²SCAN+SOC single point with density of states (3 atoms, 4,050 k-points): 7 s on 16 vCPUs (AMD EPYC).", "Together these used 9.1 vCPU-minutes."]}}